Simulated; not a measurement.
{"formula": "CsPbGaTe3", "space_group": "Cmcm", "property": "relaxed structure and formation energy", "method": {"name": "r²SCAN+rVV10", "program": "dft"}, "notes": ["A learned potential took the relaxation's first steps, and DFT finished it. No distortion of lower symmetry was looked for, except any that an order of spins or orbitals brings, so the crystal may be unstable against one.", "The values with spin–orbit coupling rest on a further run, with no atom moved. All the others leave it out. In our tests on four compounds of Pb, formation energies lay 0.12 eV per atom below measured enthalpies on average without the coupling, and 0.03 below with it.", "The hull is built from a list of measured and predicted phases of these elements, in the same method. Most of those were relaxed by a learned potential and then loosely by DFT, which in a few left the potential's cell as it was.", "Without spin–orbit coupling, which lowers free atoms of Tl, Pb, Bi and Po, the cohesive energy is too high.", "A label such as Te1 counts that element's sites, in the structure's order.", "The formation energy is relative to bcc Cs, fcc Pb, α-Ga and trigonal Te.", "Our list of phases has no other structure of this formula, so none was compared.", "Its two gaps alone don't show whether spin–orbit coupling has inverted the bands.", "Without spin–orbit coupling, the gap in r²SCAN+rVV10 of a compound of Pb, Bi or Po can be far wider than the real one, as it is in PbTe and Bi₂Te₃.", "With spin–orbit coupling a gap in r²SCAN+rVV10 is usually too narrow, unless the bands are inverted, so it needn't be nearer the real one than the gap without."], "caution": "Some of these results are doubtful; see the notes after them.", "values": {"formation_energy_eV_per_atom": -0.723, "energy_above_hull_meV_per_atom": 38, "cohesive_energy_eV_per_atom": 3.13, "band_gap_eV": 0.38, "gap_is_direct": false, "least_direct_gap_eV": 0.67, "density_g_per_cm3": 5.78, "volume_Å3_per_atom": 37.93, "magnetic_order": "none", "formation_energy_with_spin_orbit_eV_per_atom": -0.685, "band_gap_with_spin_orbit_eV": 0.24, "least_direct_gap_with_spin_orbit_eV": 0.4, "dimensions_of_bonding": 3, "is_polar": false, "nearest_neighbours_Å": {"Ga–Te": 2.6, "Pb–Te": 3.16, "Cs–Te": 3.84}, "neighbours": {"Cs": "8 Te (2 at 3.84, 4 at 3.86 and 2 at 4.25 Å) and 2 Ga at 4.21 Å", "Pb": "6 Te (2 at 3.16 and 4 at 3.23 Å) [PbTe₆ octahedron, angles 86 to 94°]", "Ga": "4 Te (2 at 2.60 and 2 at 2.79 Å) [GaTe₄ tetrahedron, angles 106 to 118°]", "Te1": "2 Ga at 2.79 Å (106° apart), 2 Pb at 3.16 Å and 2 Cs at 3.84 Å", "Te2": "1 Ga at 2.60 Å, 2 Pb at 3.23 Å and 3 Cs (2 at 3.86 and 1 at 4.25 Å)"}, "shortest_distances_of_other_pairs_Å": {"Pb–Ga": 3.87}, "lowest_mixture_of_other_formulas": [{"formula": "CsGaTe2", "space_group": "C2/c", "share_of_atoms": 0.667, "formation_energy_eV_per_atom": -0.895, "structure_is_from": "the Materials Project"}, {"formula": "PbTe", "space_group": "Fm-3m", "share_of_atoms": 0.333, "formation_energy_eV_per_atom": -0.489, "structure_is_from": "the Materials Project"}], "energy_above_that_mixture_meV_per_atom": 38}, "structure": {"cell": {"a": 4.465, "b": 16.739, "c": 12.182}, "sites": [["Cs", "4c", 0, 0.2637, 0.25], ["Pb", "4a", 0, 0, 0], ["Ga", "4c", 0, 0.5505, 0.25], ["Te", "4c", 0, 0.9506, 0.25], ["Te", "8f", 0, 0.3694, 0.5674]], "relaxed_in": "r²SCAN+rVV10", "before_relaxation": {"source": "a calculated one from the Open Quantum Materials Database", "space_group": "Cmcm", "cell": {"a": 4.545, "b": 17.111, "c": 12.416}, "sites": [["Cs", "4c", 0, 0.2616, 0.25], ["Pb", "4a", 0, 0, 0], ["Ga", "4c", 0, 0.549, 0.25], ["Te", "4c", 0, 0.9506, 0.25], ["Te", "8f", 0, 0.3718, 0.569]]}}, "notes_on_the_results": {"notes": ["With a gap as narrow as this crystal's, r²SCAN+rVV10 can put the wrong valley lowest, as it does in Ge.", "Through its 6 Te, Pb shares edges with 2 Pb and 4 Ga, and corners with 2 Pb (Pb–Te–Pb 150°). Through its 4 Te, Ga shares edges with 4 Pb, and corners with 2 Ga (Ga–Te–Ga 106°). That count leaves out Cs.", "No moments survive from a start with parallel spins.", "The band gap is indirect, from a point near k = (0.19, 0, 0) to the zone-boundary point k = (0, 1, 0). The least direct gap lies at the zone-boundary point k = (0, 1, 0). Here k is in the reciprocal axes of the conventional cell."], "on_the_method": {"known_error": "On compounds with a large volume per atom in our tests, it missed measured formation enthalpies by 0.06 eV per atom and volumes by 1.7% on average. Its competing phases and elements may have used any of our builds. Put on one zero, their energies agreed within 0.13 meV per atom in nine of ten, but about one magnetic run in fifty ended in another state."}}, "run_times": {"relaxation_and_ground_state": ["The learned potential PET-MAD, first guess at the structure, which DFT may not use (12 atoms): 20 s on 4 vCPUs (AMD EPYC).", "r²SCAN+rVV10 single point, 4 runs (12 atoms, 24 k-points): from 10 s (light settings) to 23 s (spin-polarised) on 4 vCPUs (Intel Xeon), summing to 65 s.", "r²SCAN+rVV10 relaxation, 2 runs (12 atoms): 10 s (96 k-points, 2 steps) and 15 s (40 k-points, 8 steps) on 16 vCPUs (Intel Xeon).", "r²SCAN+rVV10 single point with band energies, 2 runs (12 atoms, 81 k-points): 9 s (bands at 23 k-points) and 24 s (bands at 83 k-points) on 16 vCPUs (Intel Xeon).", "r²SCAN+rVV10 single point with band energies, 2 runs (12 atoms, 81 k-points, bands at 7 k-points): 26 to 30 s each on 4 vCPUs (Intel Xeon).", "r²SCAN+rVV10+SOC single point with band energies, 2 runs (12 atoms, 24 k-points): 24 s (bands at 13 k-points) and 49 s (with a search for the band edges over many further k-points) on 16 vCPUs (Intel Xeon).", "Together these used 44 vCPU-minutes."]}}